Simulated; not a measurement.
{"formula": "Ca4SbS2", "space_group": "Cmcm", "property": "electric field gradients and quadrupole couplings", "method": {"name": "r²SCAN+rVV10", "program": "dft", "known_error": "In our tests on 74 crystals, none a known magnet or with a U, 83 quadrupole couplings lay typically 10% from the measured ones, but small ones can be far off, and in four salts with nearly degenerate d orbitals Fe's Mössbauer splittings were mostly 1.6 to 3 times too large."}, "notes": ["The gradients are for atoms at rest. Vzz is the tensor's principal value of largest size. A coupling is the size of eQVzz/h, for the isotope's tabulated quadrupole moment Q (Stone, IAEA, INDC(NDS)-0833, 2021). A site's number counts its element's sites in the structure's order.", "Spin–orbit coupling is left out, which can move the gradients at and beside Sb. In our tests it moved some heavy elements' by next to nothing, and Bi's in Bi₂Se₃ by over half.", "The gradients are those of the magnetic state, whose order, uneven filling of the orbitals or slight distortion can give a site a gradient or an asymmetry that the structure's symmetry forbids. Where it makes a site's atoms differ, the largest is given. An NQR line leaves out the hyperfine field of that order, which would split it.", "The remaining notes are on the crystal's structure and ground state.", "r²SCAN+rVV10 can choose the wrong magnetic order, or give one to a crystal that really has none."], "caution": "The crystal's structure or ground state is in some doubt; see the notes after the results.", "values": {"sites": {"Ca1": {"Vzz_1e21_V_per_m2": 3.12, "asymmetry": 0.36, "isotope": "43Ca", "quadrupole_coupling_size_MHz": 3.08, "highest_NQR_line_MHz": 0.652}, "Ca2": {"Vzz_1e21_V_per_m2": 0.66, "asymmetry": 0.32, "isotope": "43Ca", "quadrupole_coupling_size_MHz": 0.653, "highest_NQR_line_MHz": 0.139}, "Ca3": {"Vzz_1e21_V_per_m2": -0.89, "asymmetry": 0.46, "isotope": "43Ca", "quadrupole_coupling_size_MHz": 0.874, "highest_NQR_line_MHz": 0.183}, "Sb": {"Vzz_1e21_V_per_m2": -15.1, "asymmetry": 0.47, "Vzz_axis": "along a", "isotope": "121Sb", "quadrupole_coupling_size_MHz": 198, "highest_NQR_line_MHz": 57.1}, "S": {"Vzz_1e21_V_per_m2": 1.58, "asymmetry": 0.24, "isotope": "33S", "quadrupole_coupling_size_MHz": 2.65, "highest_NQR_line_MHz": 1.34}}}, "structure": {"cell": {"a": 4.205, "b": 13.27, "c": 13.583}, "sites": [["Ca", "4a", 0, 0, 0], ["Ca", "4c", 0, 0.4371, 0.25], ["Ca", "8f", 0, 0.2676, 0.6213], ["Sb", "4c", 0, 0.11, 0.25], ["S", "8f", 0, 0.3669, 0.0559]], "relaxed_in": "r²SCAN+rVV10", "starting_structure": "a calculated one from the Alexandria database"}, "ground_state": {"method": "r²SCAN+rVV10", "program": "dft", "energy_above_hull_meV_per_atom": 75, "magnetic_order": "antiferromagnetic"}, "notes_on_the_results": {"notes": ["By Löwdin's projections, Sb's p orbital along the axis of Vzz holds 1.46 electrons, and the two across it 1.41 each on average. These counts move charge from anions to cations, so they compare only between sites with like neighbours, and to about 0.03 electron. In our tests an imbalance of under 0.2 electron followed the gradient poorly.", "The remaining notes are on the crystal's structure and ground state.", "In r²SCAN+rVV10, a gap as narrow as this crystal's is often half the real one, or less."]}, "run_times": {"this_property": ["r²SCAN+rVV10 single point with electric field gradients (28 atoms, 120 k-points, spin-polarised): 50 s on 16 vCPUs (AMD EPYC).", "r²SCAN+rVV10 single point (28 atoms, 120 k-points, spin-polarised): 86 s on 16 vCPUs (AMD EPYC).", "Together these used 36 vCPU-minutes."]}}